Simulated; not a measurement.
{"material": "amorphous SiO₂/largely crystalline HfO₂ with an oxide layer of 50% Ga and 50% In, at 10.9×10¹⁴ cations/cm²", "family": "thinner and thicker dipole layers between amorphous silica and largely crystalline hafnia", "design": {"dopant": "In", "codopant": "Ga", "share": 50, "cations": 12}, "added_cations_1e14_per_cm2": {"Ga": 5.44, "In": 5.44}, "method": "Learned potentials made this structure. NEP89 quenched the two films, and PET-MAD relaxed them, and then, with every mass set to 25 u, melted the middle of the stack at 5000 K, held it at 3200 K for 4.5 ps, cooled it to 1400 K in 9 ps and then to 100 K, and relaxed it. r²SCAN at 500 eV (PAW, Γ point, dipole correction) then relaxed it for up to 12 steps, towards 0.12 eV/Å. Atoms tagged 0 stayed where the potentials put them, and those tagged 2 moved as one body. The undoped stacks' and crystalline oxides' values were calculated beforehand in the DFT code, with the same PAW files. A threshold shift is the vacuum step of a blank, which is the same stack with a layer of HfO₂, less this stack's. The blank's layer has as many cations as this one. What HSE06 adds to the blank is taken from a blank with eight. No cell was tested for whether bonds still join the silica to the hafnia.", "check_against_measurements": "At this dose the method failed its check. With La, Al and Y, mean shifts from the blank were 0.37 V off, where predicting no shift gives 0.29, though the three came out in the measured order. From the stack with no layer, which wasn't the check's zero, they were 0.20 V off. The measured values were interpolated or scaled from other doses, and the other elements and quantities are unchecked at this one. No measured shift was compared for Ga. No measured shift was compared for In.", "limits": "There is no silicon channel, gate metal or fixed charge, and the layer was put at the interface by hand. The potentials have no explicit long-range electrostatics. PET-MAD's energies favour large dipoles more than r²SCAN's do, so it probably exaggerates differences between layers. The slab's free faces can set its gap. The melt's height is fixed by an assumed volume for each oxide, which the added thickness mostly repeats.", "note": "This is one small glass. Its step scatters from glass to glass by 0.6 to 1.2 V, depending on the layer, so only the mean of many is a prediction. A state's shares are as the DFT code divides it among the atoms, and another division would give other shares.", "zero_of_the_shifts": "The blank only adds HfO₂ to HfO₂, which should shift nothing, yet its vacuum step lies 0.41 ± 0.05 V from that of the stack with no layer, for an unknown cause. So the zero of these shifts is unsure by about that much, and those from the blank were mostly more negative than the measured ones. This layer's mean shift is negative from the blank and positive from the stack with no layer, so the calculation doesn't show which way it moves a threshold.", "threshold_shift_of_all_cells_V": {"mean": -0.045, "standard_error": 0.074, "cells": 126, "mean_from_the_stack_with_no_layer": 0.359}, "r2SCAN": {"vacuum_step_hafnia_less_silica_eV": -1.643, "slab_gap_eV": 2.409, "highest_filled_state_shares": {"O": 0.95, "Si": 0.0, "Hf": 0.05, "In": 0.0, "Ga": 0.0}, "lowest_empty_state_shares": {"O": 0.46, "Si": 0.02, "Hf": 0.01, "In": 0.48, "Ga": 0.03}, "threshold_shift_V": -0.348, "largest_force_left_eV_per_angstrom": 0.116, "dopants": {"Ga": {"effective_coordination_number": 4.39, "oxygen_bond_angstrom": 1.887, "share_of_its_oxygens_on_Si": 0.48, "share_of_its_oxygens_on_Hf": 0.48}, "In": {"effective_coordination_number": 4.8, "oxygen_bond_angstrom": 2.145, "share_of_its_oxygens_on_Si": 0.52, "share_of_its_oxygens_on_Hf": 0.56}}, "Si_O_Si_bridges": 37, "oxygens_on_one_Si": 22, "O_O_bonds": 0}, "structure_from_the_learned_potentials": {"cell_angstrom": [10.5, 10.5, 31.0], "elements": "O O Si O Si Si Si O O O O Si O O O O O O O Si O Si O Si O Si Si O O Si O Si O O O O O Si O O Si O Si Si O O Si O O O O Si Si O O O Si O Si O O O O O O O O Si O Si Si O Hf O O Hf O Hf O O Hf O Hf O O O O O Hf Hf O O Hf O O O O Hf O O Hf O O O O O O O Hf Hf O O O O Hf O Hf O Hf Hf O O Hf Hf Hf O O Hf O O Hf O Hf O O O O Hf O Hf O O O O In O Ga O O O In O In O O Ga O O O O O Ga Ga In Ga O O In O In Ga O O O", "tags": "011100011011011010010101011011011011110001000101111110110001100010011101221111111222212112211211212112111122122121222221122211212222211122112121111111111111111111111111111111", "positions_angstrom": [[1.367, 3.552, 9.391], [1.13, 7.206, 15.118], [6.972, 4.748, 9.84], [6.633, 7.281, 12.976], [2.68, 0.043, 7.596], [1.785, 3.06, 7.894], [7.221, 2.867, 6.279], [3.285, 10.353, 16.327], [8.697, 8.721, 11.168], [1.906, 1.447, 7.828], [3.775, 0.539, 11.995], [4.49, 9.593, 12.014], [5.672, 4.278, 8.983], [1.018, 0.353, 18.202], [4.434, 8.893, 13.473], [3.459, 10.0, 8.942], [1.781, 2.309, 11.708], [0.466, 3.497, 6.969], [2.461, 7.602, 8.921], [2.916, 1.715, 12.71], [6.526, 1.433, 5.878], [10.248, 1.419, 18.175], [8.234, 2.994, 7.632], [7.512, 9.819, 10.911], [9.153, 5.465, 6.902], [5.718, 8.057, 14.021], [3.69, 4.583, 12.845], [6.089, 9.77, 7.112], [8.052, 0.736, 11.454], [3.351, 1.282, 15.494], [8.081, 5.749, 9.22], [10.337, 8.984, 11.23], [0.264, 4.576, 11.602], [5.876, 3.805, 6.492], [8.718, 0.768, 18.435], [0.526, 7.733, 11.952], [6.286, 5.749, 10.916], [1.579, 3.771, 10.983], [10.291, 7.312, 8.215], [7.688, 7.738, 7.69], [4.943, 3.433, 7.803], [9.427, 2.439, 12.855], [8.811, 6.591, 8.023], [9.366, 3.856, 6.749], [3.839, 0.305, 6.448], [3.735, 8.522, 11.071], [5.399, 0.698, 6.844], [2.906, 4.668, 11.379], [7.8, 3.554, 10.529], [6.05, 9.653, 11.595], [7.209, 8.979, 17.144], [10.496, 7.793, 16.14], [6.582, 5.734, 12.485], [5.242, 8.067, 8.902], [3.859, 2.981, 13.109], [2.421, 1.171, 14.161], [3.756, 8.474, 9.473], [8.5, 3.417, 5.36], [6.584, 8.789, 8.28], [2.696, 5.412, 13.822], [9.907, 9.225, 15.687], [1.533, 9.385, 7.299], [3.312, 3.668, 7.592], [7.314, 9.8, 9.328], [2.953, 2.568, 16.378], [0.505, 9.265, 9.692], [5.182, 1.82, 8.035], [9.173, 0.874, 12.627], [5.215, 5.056, 13.072], [4.664, 6.69, 16.554], [1.046, 8.33, 8.478], [10.395, 10.373, 12.176], [8.434, 9.678, 24.106], [4.936, 0.614, 25.633], [1.007, 5.145, 17.452], [1.437, 0.386, 20.332], [1.524, 9.438, 21.917], [5.396, 9.95, 16.45], [8.351, 9.404, 22.012], [2.676, 7.29, 19.32], [10.352, 3.138, 21.474], [10.182, 5.546, 23.824], [1.43, 4.427, 24.11], [3.184, 0.29, 23.821], [3.182, 5.538, 23.815], [10.171, 9.764, 20.268], [10.184, 0.295, 23.813], [6.607, 4.368, 20.164], [0.943, 6.258, 19.122], [6.684, 7.014, 25.206], [1.432, 0.612, 25.634], [5.96, 6.054, 17.32], [4.933, 0.275, 20.306], [1.43, 3.054, 25.584], [4.374, 8.197, 17.147], [4.785, 6.922, 21.295], [4.929, 3.056, 25.588], [8.404, 5.498, 20.307], [3.182, 3.012, 23.628], [8.309, 4.99, 18.132], [6.714, 2.873, 21.554], [8.431, 5.866, 25.64], [7.973, 5.031, 12.908], [1.554, 4.191, 21.998], [1.217, 6.944, 21.284], [1.48, 1.729, 21.776], [10.183, 8.269, 23.627], [6.683, 8.267, 23.623], [6.628, 8.063, 21.455], [10.184, 7.016, 25.212], [4.933, 5.864, 25.629], [4.839, 9.385, 21.872], [10.184, 3.019, 23.626], [8.469, 4.2, 21.947], [3.184, 7.011, 25.203], [3.183, 8.264, 23.619], [10.185, 1.762, 25.208], [6.685, 0.295, 23.816], [6.684, 1.76, 25.211], [3.178, 2.99, 21.514], [8.559, 1.767, 21.67], [8.434, 0.613, 25.634], [1.433, 9.678, 24.105], [3.184, 1.761, 25.212], [10.093, 8.111, 21.505], [4.905, 4.19, 22.031], [8.433, 8.308, 25.579], [2.996, 8.03, 21.254], [4.932, 8.306, 25.577], [8.435, 3.054, 25.581], [4.933, 4.423, 24.109], [6.684, 5.542, 23.818], [8.434, 4.43, 24.111], [3.592, 4.348, 19.779], [7.196, 0.789, 16.339], [8.422, 6.906, 21.808], [1.436, 8.306, 25.578], [4.935, 9.677, 24.105], [3.135, 9.686, 19.857], [8.384, 0.237, 20.449], [1.435, 5.865, 25.635], [5.822, 2.984, 17.698], [6.678, 3.016, 23.63], [6.71, 1.584, 19.938], [2.489, 9.062, 17.833], [10.293, 4.678, 20.1], [6.796, 4.426, 17.223], [4.935, 1.706, 21.716], [0.015, 1.96, 19.742], [6.918, 6.918, 19.768], [7.134, 2.105, 14.761], [4.99, 1.183, 15.165], [3.728, 3.061, 18.153], [3.496, 5.601, 16.631], [3.199, 1.725, 19.785], [1.892, 5.454, 15.709], [0.401, 4.718, 14.775], [5.252, 0.393, 18.203], [10.116, 2.462, 17.01], [8.393, 0.523, 14.068], [9.252, 6.756, 16.361], [8.199, 9.768, 15.639], [8.975, 3.886, 11.862], [7.85, 7.232, 17.899], [5.028, 5.312, 20.49], [6.685, 9.601, 20.133], [6.553, 9.217, 14.772], [9.7, 4.434, 16.455], [0.81, 7.905, 17.578], [0.73, 6.135, 13.178], [6.878, 1.441, 18.063], [9.634, 7.133, 19.526], [7.652, 3.847, 15.68], [5.131, 6.97, 15.041]]}, "structure_after_r2SCAN": {"cell_angstrom": [10.5, 10.5, 31.0], "elements": "O O Si O Si Si Si O O O O Si O O O O O O O Si O Si O Si O Si Si O O Si O Si O O O O O Si O O Si O Si Si O O Si O O O O Si Si O O O Si O Si O O O O O O O O Si O Si Si O Hf O O Hf O Hf O O Hf O Hf O O O O O Hf Hf O O Hf O O O O Hf O O Hf O O O O O O O Hf Hf O O O O Hf O Hf O Hf Hf O O Hf Hf Hf O O Hf O O Hf O Hf O O O O Hf O Hf O O O O In O Ga O O O In O In O O Ga O O O O O Ga Ga In Ga O O In O In Ga O O O", "tags": "011100011011011010010101011011011011110001000101111110110001100010011101221111111222212112211211212112111122122121222221122211212222211122112121111111111111111111111111111111", "positions_angstrom": [[1.367, 3.552, 9.391], [1.249, 7.19, 15.107], [6.986, 4.732, 9.838], [6.774, 7.234, 13.014], [2.68, 0.043, 7.596], [1.785, 3.06, 7.894], [7.221, 2.867, 6.279], [3.436, 10.356, 16.366], [8.724, 8.672, 11.138], [1.906, 1.447, 7.828], [3.878, 0.486, 12.054], [4.546, 9.518, 12.042], [5.672, 4.278, 8.983], [1.187, 0.366, 18.256], [4.509, 8.778, 13.483], [3.459, 10.0, 8.942], [1.898, 2.265, 11.698], [0.466, 3.497, 6.969], [2.461, 7.602, 8.921], [3.02, 1.685, 12.728], [6.526, 1.433, 5.878], [10.409, 1.419, 18.22], [8.234, 2.994, 7.632], [7.543, 9.773, 10.908], [9.153, 5.465, 6.902], [5.838, 8.018, 14.038], [3.787, 4.548, 12.838], [6.089, 9.77, 7.112], [8.068, 0.682, 11.482], [3.481, 1.282, 15.524], [8.081, 5.749, 9.22], [10.359, 8.936, 11.226], [0.352, 4.539, 11.619], [5.876, 3.805, 6.492], [8.883, 0.761, 18.464], [0.548, 7.664, 11.923], [6.328, 5.726, 10.938], [1.656, 3.732, 10.986], [10.291, 7.312, 8.215], [7.688, 7.738, 7.69], [4.943, 3.433, 7.803], [9.567, 2.392, 12.751], [8.811, 6.591, 8.023], [9.366, 3.856, 6.749], [3.839, 0.305, 6.448], [3.742, 8.51, 11.072], [5.399, 0.698, 6.844], [2.997, 4.615, 11.372], [7.83, 3.535, 10.506], [6.1, 9.551, 11.611], [7.344, 8.936, 17.117], [10.625, 7.789, 16.136], [6.672, 5.696, 12.5], [5.242, 8.067, 8.902], [3.975, 2.948, 13.104], [2.539, 1.171, 14.198], [3.756, 8.474, 9.473], [8.5, 3.417, 5.36], [6.584, 8.789, 8.28], [2.789, 5.373, 13.819], [10.012, 9.204, 15.659], [1.533, 9.385, 7.299], [3.312, 3.668, 7.592], [7.314, 9.8, 9.328], [3.114, 2.576, 16.405], [0.505, 9.265, 9.692], [5.182, 1.82, 8.035], [9.224, 0.84, 12.619], [5.304, 5.033, 13.099], [4.81, 6.662, 16.583], [1.046, 8.33, 8.478], [10.414, 10.298, 12.192], [8.625, 9.73, 24.15], [5.127, 0.666, 25.677], [1.165, 5.153, 17.473], [1.625, 0.423, 20.379], [1.726, 9.492, 21.963], [5.539, 9.928, 16.498], [8.537, 9.445, 22.057], [2.811, 7.341, 19.341], [10.537, 3.174, 21.52], [10.373, 5.598, 23.868], [1.621, 4.479, 24.154], [3.375, 0.342, 23.865], [3.374, 5.59, 23.859], [10.356, 9.792, 20.327], [10.375, 0.347, 23.857], [6.792, 4.399, 20.213], [1.101, 6.284, 19.134], [6.875, 7.066, 25.25], [1.623, 0.664, 25.678], [6.085, 6.028, 17.389], [5.113, 0.314, 20.351], [1.62, 3.106, 25.628], [4.506, 8.175, 17.152], [4.954, 6.976, 21.326], [5.12, 3.108, 25.632], [8.586, 5.525, 20.351], [3.373, 3.064, 23.672], [8.461, 4.984, 18.17], [6.894, 2.91, 21.602], [8.622, 5.918, 25.684], [8.057, 4.964, 12.891], [1.74, 4.238, 22.035], [1.39, 6.992, 21.328], [1.664, 1.778, 21.809], [10.374, 8.321, 23.671], [6.874, 8.319, 23.667], [6.807, 8.113, 21.5], [10.375, 7.068, 25.256], [5.124, 5.916, 25.673], [5.03, 9.44, 21.918], [10.375, 3.071, 23.67], [8.655, 4.243, 21.988], [3.375, 7.063, 25.247], [3.374, 8.315, 23.663], [10.376, 1.814, 25.252], [6.876, 0.347, 23.86], [6.875, 1.812, 25.255], [3.365, 3.053, 21.552], [8.732, 1.807, 21.739], [8.626, 0.664, 25.678], [1.624, 9.729, 24.149], [3.375, 1.813, 25.256], [10.266, 8.138, 21.552], [5.089, 4.254, 22.07], [8.624, 8.36, 25.624], [3.162, 8.07, 21.295], [5.124, 8.358, 25.621], [8.626, 3.106, 25.626], [5.124, 4.475, 24.153], [6.875, 5.594, 23.862], [8.625, 4.481, 24.156], [3.783, 4.403, 19.81], [7.328, 0.772, 16.378], [8.596, 6.942, 21.85], [1.626, 8.358, 25.622], [5.126, 9.729, 24.149], [3.321, 9.72, 19.897], [8.583, 0.287, 20.506], [1.626, 5.917, 25.679], [5.972, 2.972, 17.745], [6.869, 3.068, 23.675], [6.902, 1.618, 19.981], [2.63, 9.076, 17.879], [10.476, 4.708, 20.139], [6.949, 4.412, 17.264], [5.116, 1.758, 21.751], [0.149, 1.96, 19.796], [7.082, 6.94, 19.816], [7.144, 2.092, 14.81], [5.12, 1.176, 15.184], [3.874, 3.118, 18.175], [3.637, 5.572, 16.629], [3.378, 1.775, 19.822], [2.02, 5.45, 15.705], [0.511, 4.704, 14.8], [5.439, 0.361, 18.254], [10.299, 2.476, 17.068], [8.468, 0.561, 14.086], [9.394, 6.741, 16.384], [8.311, 9.767, 15.616], [9.051, 3.843, 11.811], [7.995, 7.219, 17.92], [5.224, 5.369, 20.514], [6.884, 9.639, 20.183], [6.641, 9.223, 14.761], [9.841, 4.419, 16.488], [0.951, 7.917, 17.566], [0.812, 6.096, 13.183], [7.041, 1.431, 18.105], [9.797, 7.159, 19.556], [7.785, 3.809, 15.721], [5.323, 6.92, 15.086]]}, "run_times": ["melt and quench of 2 cells with the learned potential PET-MAD, 64 runs (174 atoms): 2,272 to 5,808 s each on 4 vCPUs (AMD EPYC, Intel Xeon).", "r²SCAN relaxation, 127 runs (174 atoms): 98 to 1,355 s each on 16 vCPUs (AMD EPYC, Intel Xeon).", "HSE06 single point, 4 runs (174 atoms): 565 to 763 s each on 16 vCPUs (AMD EPYC)."]}